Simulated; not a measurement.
{"formula": "WTeCl9", "space_group": "P-1", "property": "band gap", "method": {"name": "HSE06, without phonons or spin–orbit coupling", "program": "dft", "known_error": "In our one test on a magnet of a 4d or 5d metal HSE06's gap was about 2 eV wider than the measured one, and in 44 magnetic insulators of 3d metals it missed by 0.7 eV on average."}, "notes": ["The least direct gap is taken within one spin.", "HSE06's band edges were sought on its k-mesh, at points where the ground state's bands lie at or near their edges, and where its own levels pointed to a narrower gap. So a place that symmetry doesn't fix is usually taken from those bands, and is only rough.", "Spin–orbit coupling, which is left out, may change this gap.", "An atomic sphere holds only a third to three quarters of a 4d or 5d ion's spin.", "Coordinates of k are in the reciprocal axes of the conventional cell.", "The remaining notes are on the crystal's structure and ground state.", "The magnetic orders were compared without spin–orbit coupling, which is strong on W, and can change which is lowest.", "r²SCAN+U+rVV10 can choose the wrong magnetic order, or give one to a crystal that really has none.", "A U can give moments to a compound with one d electron that really has none, as it does the metal SrVO₃, and VO₂, whose ions really pair."], "caution": "The crystal's structure or ground state is in some doubt; see the notes after the results.", "structure": {"cell": {"a": 6.3, "b": 9.165, "c": 11.06, "alpha": 73.57, "beta": 74.67, "gamma": 88.82}, "sites": [["W", "2i", 0.073, 0.2573, 0.2964], ["Te", "2i", 0.3738, 0.3273, 0.8327], ["Cl", "2i", 0.0001, 0.3037, 0.0882], ["Cl", "2i", 0.067, 0.4947, 0.6947], ["Cl", "2i", 0.1688, 0.2472, 0.4818], ["Cl", "2i", 0.1888, 0.1084, 0.8329], ["Cl", "2i", 0.2278, 0.0315, 0.2848], ["Cl", "2i", 0.2718, 0.8549, 0.6113], ["Cl", "2i", 0.3774, 0.8072, 0.0622], ["Cl", "2i", 0.3993, 0.6379, 0.3765], ["Cl", "2i", 0.4262, 0.3893, 0.1697]], "relaxed_in": "r²SCAN+U+rVV10 (U = 3 eV on W)", "starting_structure": "a calculated one from the Materials Project"}, "values": {"band_gap_eV": 1.17, "gap_type": "indirect", "valence_top_at": "Γ", "conduction_bottom_at": "zone-boundary point k = (0, 0.5, 0)", "least_direct_gap_eV": 1.22, "least_direct_gap_at": "near k = (0.01, −0.06, 0.08)", "band_gap_with_spin_orbit_eV": null, "sizes_of_the_largest_moments_within_atomic_spheres_μB": {"W": 0.57}}, "ground_state": {"method": "r²SCAN+U+rVV10", "program": "dft", "energy_above_hull_meV_per_atom": 6, "band_gap_eV": 1.18, "band_gap_with_spin_orbit_eV": 1.12, "magnetic_order": "ferromagnetic", "kind_of_order_is_decided_in_this_method": false}, "notes_on_the_results": {"notes": ["Both edges belong to the majority spin.", "HSE06 with spin–orbit coupling isn't set up here for magnets. The change that the coupling makes in r²SCAN+U+rVV10 would leave a gap of 1.11 eV, but what it does to this partly filled shell there needn't hold in HSE06.", "The remaining notes are on the crystal's structure and ground state.", "The magnetic order is undecided, since the lowest states are too close to rank with confidence.", "The gap depends on the order: in r²SCAN+U+rVV10 and on the same k-points, another state, with opposed spins and no net moment, has a gap that is 0.17 eV wider.", "The gap in r²SCAN+U+rVV10 may be too narrow, but a U on Mo or W can also open a gap in a crystal that is really a metal."]}, "run_times": {"this_property": ["HSE06 single point with band energies, 2 runs (22 atoms, 18 k-points, bands at 7 k-points, spin-polarised): 92 to 99 s each on 32 vCPUs (Intel Xeon).", "PBEsol+U single point, 2 runs (22 atoms, 6 k-points, spin-polarised): 20 to 24 s each on 4 vCPUs (Intel Xeon).", "PBEsol+U search for the lowest filling of the orbitals (22 atoms, 6 k-points, spin-polarised, light settings): 3.2 min on 4 vCPUs (Intel Xeon).", "Together these used 2.0 vCPU-hours."]}}